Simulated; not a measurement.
{"formula": "YGeSe", "space_group": "P4/nmm", "property": "plasma frequency and Fermi velocity", "method": {"name": "r²SCAN", "program": "The DFT code and BoltzTraP2 26.3.1", "known_error": "In our tests on 28 metals, its plasma frequencies missed the measured ones by 13% in the median and were mostly too high, most of all in the magnets Fe and FeSn, at 1.7 and 2.6 times the measured."}, "notes": ["BoltzTraP2 interpolated the bands from 2439 irreducible k-points. The sums over the Fermi surface are at 300 K, without spin–orbit coupling. The plasma frequency is Drude's, unscreened. All electrons are taken to have one mean free path λ, which isn't calculated. Correlations that make electrons heavier are left out."], "values": {"plasma_frequency_eV": 5.3, "rms_fermi_velocity_1e5_m_per_s": 8.68, "resistivity_times_mean_free_path_1e-16_ohm_m2": 18.1, "lowest_plasma_frequency_eV": 0.94, "highest_plasma_frequency_eV": 6.46, "resistivity_times_mean_free_path_along_best_axis_1e-16_ohm_m2": 12.4, "resistivity_times_mean_free_path_along_worst_axis_1e-16_ohm_m2": 262}, "structure": {"origin_choice": 2, "cell": {"a": 3.855, "c": 9.114}, "sites": [["Y", "2c", 0.25, 0.25, 0.2829], ["Ge", "2a", 0.75, 0.25, 0], ["Se", "2c", 0.25, 0.25, 0.6222]], "relaxed_in": "r²SCAN", "starting_structure": "a calculated one from the Alexandria database"}, "ground_state": {"method": "r²SCAN", "program": "dft", "energy_above_hull_meV_per_atom": 109, "magnetic_order": "none"}, "notes_on_the_results": {"notes": ["The plasma frequency is 6.46 eV in the ab plane and 0.94 along c, with a root mean square of 5.30. On their own k-mesh, these sums have 0.32 states per eV and atom at the Fermi level.", "The resistivity times λ is 12.4 × 10⁻¹⁶ Ω m² in the ab plane and 262 along c, with a harmonic mean of 18.1."]}, "run_times": {"this_property": ["r²SCAN single point with band energies, 2 runs (6 atoms, 294 k-points): 10 s (bands at 72 k-points) and 12 s (bands at 147 k-points) on 4 vCPUs (AMD EPYC).", "r²SCAN single point with band energies, 7 runs (6 atoms, 294 k-points): from 5 s (bands at 320 k-points) to 15 s (bands at 2,439 k-points) on 16 vCPUs (AMD EPYC), summing to 62 s.", "BoltzTraP2, band interpolation and Boltzmann transport, 5 runs (6 atoms, 3 bands): from 6 s (72 irreducible k-points) to 41 s (2,439 irreducible k-points) on 4 vCPUs (Intel Xeon), summing to 69 s.", "Together these used 23 vCPU-minutes."]}}